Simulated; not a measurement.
{"formula": "La12Pd5Sn", "space_group": "Immm", "property": "Mössbauer parameters", "of": {"nucleus": "119Sn"}, "method": {"name": "r²SCAN", "program": "dft", "known_error": "In our tests its isomer shifts missed 27 measured ones by 0.12 mm/s on average, and its splittings were typically a quarter off, and too large for tin(II)."}, "notes": ["The parameters are for atoms at rest. Velocities are for the γ ray of 23.87 keV. The splitting has the sign of eQVzz, for the excited level's tabulated quadrupole moment Q of −132 mb (Stone, IAEA, INDC(NDS)-0833, 2021).", "The isomer shift is against CaSnO₃ or SnO₂, from the density at the nucleus by a straight line that is fitted to the measured shifts of 27 sites. How well it ranks similar crystals hasn't been tested.", "Spin–orbit coupling is left out, which can move the gradients at and beside Sn. In our tests it moved some heavy elements' by next to nothing, and Bi's in Bi₂Se₃ by over half.", "Where the asymmetry is near 1, the signs and Vzz's axis say little."], "values": {"sites": {"Sn": {"isomer_shift_mm_per_s": 1.82, "quadrupole_splitting_mm_per_s": -0.52, "Vzz_1e21_V_per_m2": 5.67, "asymmetry": 0.82, "Vzz_axis": "along b"}}}, "structure": {"cell": {"a": 9.894, "b": 10.37, "c": 10.841}, "sites": [["La", "8l", 0, 0.186, 0.2112], ["La", "8m", 0.3031, 0, 0.3266], ["La", "8n", 0.297, 0.1792, 0], ["Pd", "2a", 0, 0, 0], ["Pd", "4g", 0, 0.358, 0], ["Pd", "4j", 0.5, 0, 0.1325], ["Sn", "2c", 0.5, 0.5, 0]], "relaxed_in": "r²SCAN", "starting_structure": "a calculated one from the Alexandria database"}, "ground_state": {"method": "r²SCAN", "program": "dft", "energy_above_hull_meV_per_atom": 32, "magnetic_order": "none"}, "notes_on_the_results": {"notes": ["By Löwdin's projections, Sn's valence shell holds 1.44 s and 3.16 p electrons, of which the p orbital along the axis of Vzz holds 1.06 electrons, and the two across it 1.05 each on average. These counts move charge from anions to cations, so they compare only between sites with like neighbours, and to about 0.03 electron. In our tests an imbalance of under 0.2 electron followed the gradient poorly. In a few test crystals an s electron was worth about +3.6 mm/s of shift, and a p electron −0.4."]}, "run_times": {"this_property": ["r²SCAN single point with electric field gradients, 2 runs (18 atoms): 16 s (192 k-points) and 58 s (7×7×7 k-mesh) on 16 vCPUs.", "r²SCAN single point (18 atoms, 192 k-points): 22 s on 16 vCPUs (AMD EPYC).", "Together these used 26 vCPU-minutes."]}}